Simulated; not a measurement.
{"formula": "FrSnS3", "space_group": "P-1", "property": "electric field gradients and quadrupole couplings", "method": {"name": "r²SCAN+rVV10", "program": "dft", "known_error": "In our tests on 74 crystals, 83 quadrupole couplings of various elements lay typically 10% from the measured ones, and within 25% four times in five, though small ones can be far off."}, "notes": ["The gradients are for atoms at rest. Vzz is the tensor's principal value of largest size. A coupling is the size of eQVzz/h, for the isotope's tabulated quadrupole moment Q (Stone, IAEA, INDC(NDS)-0833, 2021). A site's number counts its element's sites in the structure's order.", "Spin–orbit coupling is left out, which can move the gradients at and beside Sn. In our tests it moved some heavy elements' by next to nothing, and Bi's in Bi₂Se₃ by over half.", "We haven't compared a gradient at Fr with measurement, so the known error doesn't cover it.", "The remaining notes are on the crystal's structure and ground state.", "Nearly all the compounds of Fr from which the hull is built are copies of like elements' compounds, so a missing competing phase is likelier than usual.", "The gap in r²SCAN+rVV10 is typically 20 to 30% too narrow, by our tests."], "caution": "Some of these results are doubtful; see the notes after them.", "values": {"sites": {"Fr": {"Vzz_1e21_V_per_m2": 13.4, "asymmetry": 0.25}, "Sn": {"Vzz_1e21_V_per_m2": -6.44, "asymmetry": 0.16}, "S1": {"Vzz_1e21_V_per_m2": 23.0, "asymmetry": 0.88, "Vzz_axis": "towards a neighbouring S", "isotope": "33S", "quadrupole_coupling_size_MHz": 38.6, "highest_NQR_line_MHz": 21.7}, "S2": {"Vzz_1e21_V_per_m2": 11.2, "asymmetry": 0.88, "Vzz_axis": "at 26° to its shortest bond (to Sn)", "isotope": "33S", "quadrupole_coupling_size_MHz": 18.9, "highest_NQR_line_MHz": 10.6}, "S3": {"Vzz_1e21_V_per_m2": -11.4, "asymmetry": 0.94, "Vzz_axis": "at 88° to its shortest bond (to Sn)", "isotope": "33S", "quadrupole_coupling_size_MHz": 19.1, "highest_NQR_line_MHz": 10.9}}}, "structure": {"cell": {"a": 6.831, "b": 7.164, "c": 7.698, "alpha": 93.82, "beta": 115.42, "gamma": 109.34}, "sites": [["Fr", "2i", 0.2316, 0.179, 0.3724], ["Sn", "2i", 0.2238, 0.5148, 0.9263], ["S", "2i", 0.1685, 0.6063, 0.6054], ["S", "2i", 0.2159, 0.6964, 0.1998], ["S", "2i", 0.344, 0.2312, 0.9495]], "relaxed_in": "r²SCAN+rVV10", "starting_structure": "a guess, made by putting other elements into another crystal's structure, with its cell estimated from like compounds, by learned potentials and a fit to DFT's volumes"}, "ground_state": {"method": "r²SCAN+rVV10", "program": "dft", "energy_above_hull_meV_per_atom": 0, "magnetic_order": "none"}, "notes_on_the_results": {"notes": ["By Löwdin's projections, S1's p orbital along the axis of Vzz holds 1.05 electrons, and the two across it 1.71 each on average; S2's p orbital along the axis of Vzz holds 1.36 electrons, and the two across it 1.71 each on average; S3's p orbital along the axis of Vzz holds 1.82 electrons, and the two across it 1.47 each on average. These counts move charge from anions to cations, so they compare only between sites with like neighbours, and to about 0.03 electron. In our tests such counts followed large changes of a gradient, but not always those of about 10%.", "Where the asymmetry is near 1, Vzz's sign and axis say little."]}, "run_times": {"this_property": ["r²SCAN+rVV10 single point with electric field gradients (10 atoms, 144 k-points): 19 s on 16 vCPUs (Intel Xeon).", "r²SCAN+rVV10 single point (10 atoms, 144 k-points): 9 s on 16 vCPUs (AMD EPYC).", "Together these used 7.5 vCPU-minutes."]}}